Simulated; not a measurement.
{"series": "Ions by the loss of Cp from TiCpFₙ, in the gas", "what_changes": "the number of F ligands, n", "about": "These values are gathered from the members' own records, and the series may have further members that aren't given here. A pair of members is compared in the methods that have both. The methods disagree on it if two put it in opposite orders, each by more than any stated margin, and it's otherwise too close to tell if one is within that margin. Signs are counted likewise. A percentage is null where the mean size is within the margin. Agreement between methods doesn't show that they're right.", "quantities": [{"quantity": "the threshold at 0 K of dissociative attachment, with the electron on what is lost, in eV", "methods_and_checks": ["A threshold is the least energy that an electron has to bring for the parts at rest, with no barrier or resonance calculated, and a negative one means that the step gives out energy. Single points in PySCF, in a triple-zeta basis with diffuse functions (quadruple zeta for CCSD(T)), on ωB97X-D3(BJ) structures, with a shared spin–orbit shift and, unless the value is vertical, zero-point energy. A member may never have been made. Each ion has the lowest form that any start reached. Other isomers weren't searched for, and may lie lower. Thresholds of attachment aren't checked against measurements."], "members": [{"member": "e⁻ + TiCp → Ti + Cp⁻", "note": "The methods disagree on the spin of Ti: the quintet is lower in r²SCAN-D4, by up to 0.37 eV. The relaxed Ti is taken as the triplet in every method. The doublet of TiCp lies too close to its quartet to be sure of its spin.", "ωB97M-V": 1.6, "PBE0-D3(BJ)": 2.06, "r²SCAN-D4": 2.38, "B2GP-PLYP-D3(BJ)": 1.66, "CCSD(T)": 1.79}, {"member": "e⁻ + TiCpF → TiF + Cp⁻", "ωB97M-V": 2.61, "PBE0-D3(BJ)": 2.6, "r²SCAN-D4": 2.6, "B2GP-PLYP-D3(BJ)": 2.69, "CCSD(T)": 2.89}, {"member": "e⁻ + TiCpF2 → TiF2 + Cp⁻", "ωB97M-V": 2.33, "PBE0-D3(BJ)": 2.36, "r²SCAN-D4": 2.42, "B2GP-PLYP-D3(BJ)": 2.37, "CCSD(T)": 2.57}, {"member": "e⁻ + TiCpF3 → TiF3 + Cp⁻", "ωB97M-V": 1.2, "PBE0-D3(BJ)": 1.32, "r²SCAN-D4": 1.58, "B2GP-PLYP-D3(BJ)": 1.44}], "agreement": {"margin": 0.05, "all methods": {"on_each_member's_sign": {"agree": 4, "disagree": 0}, "on_each_pair's_order": {"agree": 5, "disagree": 0, "too_close_to_tell": 1}}, "PBE0-D3(BJ) against ωB97M-V": {"on_each_member's_sign": {"agree": 4, "disagree": 0}, "on_each_pair's_order": {"agree": 6, "disagree": 0}, "mean_difference": 0.15, "mean_absolute_difference_as_percent_of_the_mean_size": 8.0, "mean_absolute_difference_in_changes_between_members_as_percent_of_their_mean_size": 30.2}, "r²SCAN-D4 against ωB97M-V": {"on_each_member's_sign": {"agree": 4, "disagree": 0}, "on_each_pair's_order": {"agree": 5, "disagree": 0, "too_close_to_tell": 1}, "mean_difference": 0.31, "mean_absolute_difference_as_percent_of_the_mean_size": 16.3, "mean_absolute_difference_in_changes_between_members_as_percent_of_their_mean_size": 53.6}, "B2GP-PLYP-D3(BJ) against ωB97M-V": {"on_each_member's_sign": {"agree": 4, "disagree": 0}, "on_each_pair's_order": {"agree": 6, "disagree": 0}, "mean_difference": 0.105, "mean_absolute_difference_as_percent_of_the_mean_size": 5.4, "mean_absolute_difference_in_changes_between_members_as_percent_of_their_mean_size": 12.5}, "CCSD(T) against ωB97M-V": {"on_each_member's_sign": {"agree": 3, "disagree": 0}, "on_each_pair's_order": {"agree": 3, "disagree": 0}, "mean_difference": 0.237, "mean_absolute_difference_as_percent_of_the_mean_size": 10.9, "mean_absolute_difference_in_changes_between_members_as_percent_of_their_mean_size": 8.9}}}, {"quantity": "the threshold at 0 K of dissociative ionisation, in eV", "methods_and_checks": ["A threshold is the least energy that an electron has to bring for the parts at rest, with no barrier or resonance calculated, and a negative one means that the step gives out energy. Single points in PySCF, in a triple-zeta basis with diffuse functions (quadruple zeta for CCSD(T)), on ωB97X-D3(BJ) structures, with a shared spin–orbit shift and, unless the value is vertical, zero-point energy. A member may never have been made. Each ion has the lowest form that any start reached. Other isomers weren't searched for, and may lie lower. The check that follows covers only the members that are marked as within it. On 16 measured thresholds of dissociative ionisation (of halomethanes, three hydrides and three carbonyls), ωB97M-V is off by a mean of 0.25 eV (2.1%), which passes the limit of 3% that was set beforehand, as do its trends."], "members": [{"member": "e⁻ + TiCp → Ti⁺ + Cp + 2 e⁻", "note": "ωB97M-V is 0.70 eV from CCSD(T) for this value, so the main value is unsure. The doublet of TiCp lies too close to its quartet to be sure of its spin.", "ωB97M-V": 9.98, "PBE0-D3(BJ)": 10.2, "r²SCAN-D4": 10.18, "B2GP-PLYP-D3(BJ)": 10.31, "CCSD(T)": 10.68}, {"member": "e⁻ + TiCpF → TiF⁺ + Cp + 2 e⁻", "note": "ωB97M-V is 0.41 eV from CCSD(T) for this value, so the main value is unsure.", "ωB97M-V": 11.22, "PBE0-D3(BJ)": 11.34, "r²SCAN-D4": 11.42, "B2GP-PLYP-D3(BJ)": 11.42, "CCSD(T)": 11.62}, {"member": "e⁻ + TiCpF2 → TiF2⁺ + Cp + 2 e⁻", "ωB97M-V": 11.96, "PBE0-D3(BJ)": 11.98, "r²SCAN-D4": 11.98, "B2GP-PLYP-D3(BJ)": 12.1, "CCSD(T)": 12.26}, {"member": "e⁻ + TiCpF3 → TiF3⁺ + Cp + 2 e⁻", "ωB97M-V": 12.45, "PBE0-D3(BJ)": 12.42, "r²SCAN-D4": 12.32, "B2GP-PLYP-D3(BJ)": 12.63}], "agreement": {"margin": 0.05, "all methods": {"on_each_member's_sign": {"agree": 4, "disagree": 0}, "on_each_pair's_order": {"agree": 6, "disagree": 0}}, "PBE0-D3(BJ) against ωB97M-V": {"on_each_member's_sign": {"agree": 4, "disagree": 0}, "on_each_pair's_order": {"agree": 6, "disagree": 0}, "mean_difference": 0.0825, "mean_absolute_difference_as_percent_of_the_mean_size": 0.9, "mean_absolute_difference_in_changes_between_members_as_percent_of_their_mean_size": 10.4}, "r²SCAN-D4 against ωB97M-V": {"on_each_member's_sign": {"agree": 4, "disagree": 0}, "on_each_pair's_order": {"agree": 6, "disagree": 0}, "mean_difference": 0.0725, "mean_absolute_difference_as_percent_of_the_mean_size": 1.2, "mean_absolute_difference_in_changes_between_members_as_percent_of_their_mean_size": 14.4}, "B2GP-PLYP-D3(BJ) against ωB97M-V": {"on_each_member's_sign": {"agree": 4, "disagree": 0}, "on_each_pair's_order": {"agree": 6, "disagree": 0}, "mean_difference": 0.212, "mean_absolute_difference_as_percent_of_the_mean_size": 1.9, "mean_absolute_difference_in_changes_between_members_as_percent_of_their_mean_size": 7.2}, "CCSD(T) against ωB97M-V": {"on_each_member's_sign": {"agree": 3, "disagree": 0}, "on_each_pair's_order": {"agree": 3, "disagree": 0}, "mean_difference": 0.467, "mean_absolute_difference_as_percent_of_the_mean_size": 4.2, "mean_absolute_difference_in_changes_between_members_as_percent_of_their_mean_size": 20.2}}}, {"quantity": "the threshold at 0 K of dissociative attachment, with the electron on what remains, in eV", "methods_and_checks": ["A threshold is the least energy that an electron has to bring for the parts at rest, with no barrier or resonance calculated, and a negative one means that the step gives out energy. Single points in PySCF, in a triple-zeta basis with diffuse functions (quadruple zeta for CCSD(T)), on ωB97X-D3(BJ) structures, with a shared spin–orbit shift and, unless the value is vertical, zero-point energy. A member may never have been made. Each ion has the lowest form that any start reached. Other isomers weren't searched for, and may lie lower. Thresholds of attachment aren't checked against measurements."], "members": [{"member": "e⁻ + TiCp → Ti⁻ + Cp", "note": "ωB97M-V is 0.37 eV from CCSD(T) for this value, so the main value is unsure. The doublet of TiCp lies too close to its quartet to be sure of its spin.", "ωB97M-V": 3.33, "PBE0-D3(BJ)": 3.4, "r²SCAN-D4": 3.24, "B2GP-PLYP-D3(BJ)": 3.61, "CCSD(T)": 3.7}, {"member": "e⁻ + TiCpF → TiF⁻ + Cp", "ωB97M-V": 3.43, "PBE0-D3(BJ)": 3.53, "r²SCAN-D4": 3.56, "B2GP-PLYP-D3(BJ)": 3.62, "CCSD(T)": 3.61}, {"member": "e⁻ + TiCpF2 → TiF2⁻ + Cp", "ωB97M-V": 3.04, "PBE0-D3(BJ)": 3.24, "r²SCAN-D4": 3.28, "B2GP-PLYP-D3(BJ)": 3.22, "CCSD(T)": 3.28}, {"member": "e⁻ + TiCpF3 → TiF3⁻ + Cp", "ωB97M-V": 1.92, "PBE0-D3(BJ)": 2.17, "r²SCAN-D4": 2.41, "B2GP-PLYP-D3(BJ)": 2.36}], "agreement": {"margin": 0.05, "all methods": {"on_each_member's_sign": {"agree": 4, "disagree": 0}, "on_each_pair's_order": {"agree": 4, "disagree": 1, "too_close_to_tell": 1}}, "PBE0-D3(BJ) against ωB97M-V": {"on_each_member's_sign": {"agree": 4, "disagree": 0}, "on_each_pair's_order": {"agree": 6, "disagree": 0}, "mean_difference": 0.155, "mean_absolute_difference_as_percent_of_the_mean_size": 5.3, "mean_absolute_difference_in_changes_between_members_as_percent_of_their_mean_size": 13.3}, "r²SCAN-D4 against ωB97M-V": {"on_each_member's_sign": {"agree": 4, "disagree": 0}, "on_each_pair's_order": {"agree": 5, "disagree": 0, "too_close_to_tell": 1}, "mean_difference": 0.193, "mean_absolute_difference_as_percent_of_the_mean_size": 8.1, "mean_absolute_difference_in_changes_between_members_as_percent_of_their_mean_size": 38.4}, "B2GP-PLYP-D3(BJ) against ωB97M-V": {"on_each_member's_sign": {"agree": 4, "disagree": 0}, "on_each_pair's_order": {"agree": 5, "disagree": 0, "too_close_to_tell": 1}, "mean_difference": 0.272, "mean_absolute_difference_as_percent_of_the_mean_size": 9.3, "mean_absolute_difference_in_changes_between_members_as_percent_of_their_mean_size": 18.0}, "CCSD(T) against ωB97M-V": {"on_each_member's_sign": {"agree": 3, "disagree": 0}, "on_each_pair's_order": {"agree": 2, "disagree": 1}, "mean_difference": 0.263, "mean_absolute_difference_as_percent_of_the_mean_size": 8.1, "mean_absolute_difference_in_changes_between_members_as_percent_of_their_mean_size": 48.7}}}]}